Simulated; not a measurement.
{"formula": "Tl2SnI4", "space_group": "Cmmm", "property": "effective masses", "method": {"name": "r²SCAN+rVV10 without spin–orbit coupling or phonons, as the bare bands' conductivity masses, averaged over each edge's carriers at 300 K", "program": "The DFT code and BoltzTraP2 26.3.1", "known_error": "Without spin–orbit coupling, masses in compounds of Tl, Pb, Bi, Po or At can be far off, and in our tests on two lead chalcogenides were about four times the measured ones or more."}, "notes": ["A carrier's mass is the harmonic mean over directions.", "The distance to the next band is the least at one k-point, among the states within 0.1 eV of the edge.", "Spin–orbit coupling on its heavy atoms can change the masses markedly.", "Coordinates of k are in the reciprocal axes of the conventional cell.", "The remaining notes are on the crystal's structure and ground state.", "Without spin–orbit coupling, the gap in r²SCAN+rVV10 of a halide of Tl or Pb is typically about 10% too narrow.", "With spin–orbit coupling a gap in r²SCAN+rVV10 is usually too narrow, so it needn't be nearer the real one than the gap without."], "structure": {"cell": {"a": 10.121, "b": 13.722, "c": 4.631}, "sites": [["Tl", "4e", 0.25, 0.25, 0], ["Sn", "2c", 0.5, 0, 0.5], ["I", "4g", 0.2791, 0, 0], ["I", "4j", 0, 0.2661, 0.5]], "relaxed_in": "r²SCAN+rVV10", "starting_structure": "a calculated one from the Alexandria database"}, "values": {"electron_mass_mₑ": 0.49, "electron_masses_by_direction_mₑ": {"along c": 0.29, "along a": 0.67, "along b": 0.89}, "electron_density_of_states_mass_mₑ": 0.92, "effective_density_of_conduction_states_at_300_K_per_cm3": 2.2e+19, "conduction_bottom_at": "zone-boundary point k = (0, 1, 0.5)", "distance_to_the_next_conduction_band_eV": 0.27, "hole_mass_mₑ": 0.43, "hole_masses_by_direction_mₑ": {"along c": 0.32, "along a": 0.42, "along b": 0.66}, "hole_density_of_states_mass_mₑ": 0.42, "effective_density_of_valence_states_at_300_K_per_cm3": 6.8e+18, "valence_top_at": "Γ", "distance_to_the_next_valence_band_eV": 0.73}, "ground_state": {"method": "r²SCAN+rVV10", "program": "dft", "energy_above_hull_meV_per_atom": 50, "magnetic_order": "none"}, "run_times": {"this_property": ["r²SCAN+rVV10 single point with band energies (7 atoms, 32 k-points, bands at 36 k-points): 14 s on 4 vCPUs (AMD EPYC).", "r²SCAN+rVV10 single point with band energies, 5 runs (7 atoms, 32 k-points): from 6 s (bands at 179 k-points) to 35 s (bands at 320 k-points) on 16 vCPUs, summing to 70 s.", "BoltzTraP2, band interpolation and Boltzmann transport (7 atoms, 3 bands, 560 irreducible k-points): 11 s on 4 vCPUs (Intel Xeon).", "Together these used 20 vCPU-minutes."]}}